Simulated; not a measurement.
{"formula": "Ca4MgSi2N6", "space_group": "Fddd", "property": "point defect", "of": {"defect": "Mg vacancy"}, "method": {"name": "DD-RSH-CAM supercell at one k-point, with the atoms held where r²SCAN left them after a search in PBEsol, and corrected for its size", "program": "VASP 6.6.1, with our DFT code for the band gap and the permittivities, and pydefect 0.10.1 for the correction"}, "notes": ["Charges from +2 to −2 were calculated, in a supercell of 78 atoms whose images lie 9.6 Å apart. There, at one mean-value k-point, away from Γ, VASP relaxed 18 defect structures with PBEsol, and then, with r²SCAN, the best at each charge that the defect held. A relaxation stops, often at its first step in the second functional, once it is predicted to gain under 4 meV more in the first or 8 meV in the second, and that gain is counted. One that runs out of steps may have up to 50 meV left. The size correction (after Kumagai and Oba) uses a static permittivity of 13 to 35 by axis.", "The remaining notes are on the crystal's structure and ground state.", "The gap in r²SCAN is typically 20 to 30% too narrow, by our tests."], "caution": "Some of these results are doubtful; see the notes after them.", "structure": {"origin_choice": 2, "cell": {"a": 7.559, "b": 9.624, "c": 19.273}, "sites": [["Ca", "16g", 0.125, 0.125, 0.2876], ["Ca", "16g", 0.125, 0.125, 0.4729], ["Mg", "8a", 0.125, 0.125, 0.125], ["Si", "16e", 0.4682, 0.125, 0.125], ["N", "16f", 0.125, 0.4852, 0.125], ["N", "32h", 0.0884, 0.371, 0.4481]], "relaxed_in": "r²SCAN", "starting_structure": "a guess, made by putting other elements into another crystal's structure, and relaxing or resizing it with learned potentials"}, "values": {"stable_charges": null, "transition_levels": null}, "ground_state": {"method": "r²SCAN", "program": "our DFT code", "energy_above_hull_meV_per_atom": 0, "magnetic_order": "none"}, "notes_on_the_results": {"notes": ["VASP then ran DD-RSH-CAM on six of the defect's structures and on the perfect cell, with the atoms held. Those are the states that were stable in r²SCAN or might become so, and the hybrid hasn't tested any other charge. The valence-band top is the perfect cell's highest level, moved by r²SCAN's step from its k-point to the true top, and the gap of 4.2 eV is DD-RSH-CAM's by our DFT code. DD-RSH-CAM's share of exact exchange falls from 100% at short range to 21% at long range, which is the inverse of the crystal's electronic permittivity, and is half way between at 0.4 Å.", "Its levels in DD-RSH-CAM aren't settled, since not every run finished soundly.", "Counting from the valence-band top, the study from r²SCAN's energies, in HSE06's gap of 3.6 eV, has (+2/+1) at 0.21 eV; (+1/−1) unsettled at 0.28 eV; (−1/−2) at 1.08 eV. That puts (+2/+1) 3.44 eV and (−1/−2) 2.57 eV below HSE06's conduction-band bottom. Not all of that study's levels are settled.", "These further numbers aren't settled. By DD-RSH-CAM's own states, at +2, +1, −1 and −2, (+2/+1) lies 0.63 eV above the valence-band top, (+1/−1) lies 0.93 eV above the valence-band top and (−1/−2) lies 1.24 eV above the valence-band top."], "on_the_method": {"known_error": "This sort of defect wasn't checked systematically, but donors' levels deeper than 0.1 eV were 0.4 eV from measured ones on average, and anion vacancies' 0.2 eV."}}, "run_times": {"this_property": ["Our DFT code, r²SCAN DFPT permittivity and Born charges with their ground state (26 atoms, 32 k-points, further k-points of its own for the field's response): 17 s on 16 vCPUs (AMD EPYC).", "Our DFT code, RPA@r²SCAN dielectric matrix at one q-point with its ground state (26 atoms, 2 k-points, 1,462 empty bands, 150 eV screening cutoff): 52 s on 16 vCPUs (Intel Xeon).", "Our DFT code, DD-RSH-CAM single point (26 atoms, 3×3×3 k-mesh): 61 s on 16 vCPUs (AMD EPYC).", "Our DFT code, DD-RSH-CAM's screened stand-in single point with band energies (26 atoms, 3×3×3 k-mesh, bands at 4 k-points): 2.2 min on 16 vCPUs (AMD EPYC).", "Our DFT code, r²SCAN single point (26 atoms, 32 k-points): 11 s on 4 vCPUs (AMD EPYC).", "Our DFT code, HSE06 single point with band energies (26 atoms, 3×3×3 k-mesh, bands at 4 k-points): 97 s on 16 vCPUs (AMD EPYC).", "Our DFT code, r²SCAN single point with band energies (26 atoms, 63 k-points, bands at 4 k-points): 18 s on 4 vCPUs (AMD EPYC).", "Our DFT code, r²SCAN DFPT Γ-point phonons, permittivity and Born charges with their ground state (26 atoms, 32 k-points, further k-points of its own for the field's response): 43 s on 16 vCPUs (AMD EPYC).", "pydefect, finite-size charge corrections, 26 runs: 2 to 9 s each on 4 vCPUs (AMD EPYC), summing to 83 s.", "Its runs, timed or not, include those on the perfect crystal, and the semilocal search for the defect's structures."]}}